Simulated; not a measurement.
{"formula": "Ca2MgSi2O7", "space_group": "P-42_1m", "property": "relaxed structure and ground state", "method": {"name": "BEEF-vdW", "program": "VASP 6.6.1", "in_general": "The crystal is relaxed with density functional theory in VASP, a plane-wave PAW code, using BEEF-vdW, a nonlocal van der Waals functional that was trained on molecules, solids and surfaces, with spin. DFT starts from a learned potential's guess (PET-MAD or PET-OMat) where that lies near the starting structure, and from the starting structure too where the guess goes far. A few collinear magnetic orders are tried wherever a moment survives, and the relaxation keeps the starting symmetry unless such an order lowers it. All this is at 0 K, for perfectly ordered crystals, without zero-point energy, spin–orbit coupling or a Hubbard U. VASP gives the energies, forces and stresses, and our own optimiser moves the atoms and the cell, with the stress corrected for the finite cutoff."}, "structure": {"cell": {"a": 7.919, "c": 5.072}, "sites": [["Ca", "4e", 0.1705, 0.6705, 0.4979], ["Mg", "2a", 0, 0, 0], ["Si", "4e", 0.3593, 0.8593, 0.0695], ["O", "2c", 0, 0.5, 0.8145], ["O", "4e", 0.3568, 0.8568, 0.752], ["O", "8f", 0.0821, 0.1855, 0.7819]], "relaxed_in": "BEEF-vdW", "starting_structure": "a calculated one from the Materials Project", "before_relaxation": {"space_group": "P-42_1m", "cell": {"a": 7.908, "c": 5.053}, "sites": [["Ca", "4e", 0.1699, 0.6699, 0.4973], ["Mg", "2a", 0, 0, 0], ["Si", "4e", 0.3591, 0.8591, 0.0693], ["O", "2c", 0, 0.5, 0.8135], ["O", "4e", 0.3573, 0.8573, 0.7495], ["O", "8f", 0.082, 0.1848, 0.7809]]}}, "values": {"volume_Å3_per_atom": 13.25, "density_g_per_cm3": 2.85, "formation_energy_eV_per_atom": -3.017, "band_gap_eV": 4.69, "least_direct_gap_eV": 5.14, "magnetic_order": "none"}, "notes_on_the_results": {"notes": ["Relaxed Ca₂MgSi₂O₇: space group P-42_1m, 24 atoms in the primitive cell, 13.25 Å³ per atom, 2.85 g/cm³", "Neighbours: Ca has 8 O at 2.42 to 2.80 Å. Mg has 4 O at 1.95 Å [MgO₄ tetrahedron]. Si has 4 O (1 at 1.61, 2 at 1.64 and 1 at 1.68 Å) [SiO₄ tetrahedron, angles 102 to 117°]. O1 has 2 Si at 1.68 Å (139° apart) and 2 Ca at 2.50 Å. O2 has 1 Si at 1.61 Å and 3 Ca (1 at 2.45 and 2 at 2.80 Å). O3 has 1 Si at 1.64 Å, 1 Mg at 1.95 Å and 2 Ca at 2.42 and 2.72 Å. The shortest Ca–Si distance is 3.03 Å, Mg–Si 3.08 Å, Si–Si 3.15 Å, Ca–Ca 3.82 Å and Ca–Mg 3.87 Å.", "Formation energy: −3.017 eV per atom, from fcc Ca (space group Fm-3m), hcp Mg (space group P6_3/mmc), Si (space group Fd-3m) and O₂ molecules.", "Magnetism: no moments survive from a start with parallel spins.", "Band gap (BEEF-vdW): 4.69 eV, indirect, from Z to Γ. The least direct gap is 5.14 eV, at Γ."]}, "run_times": {"this_calculation": ["The learned potential PET-MAD, first guess at the structure, which DFT may not use (24 atoms): 12 s on 4 vCPUs (Intel Xeon).", "VASP, BEEF-vdW single point, 2 runs (24 atoms): 58 s (16 k-points, spin-polarised, light settings) and 71 s (72 k-points) on 32 vCPUs (Intel Xeon).", "The learned potential PET-OMat, finite-difference Hessian to precondition DFT's relaxation (24 atoms): 17 s on 4 vCPUs (Intel Xeon).", "VASP, BEEF-vdW relaxation (24 atoms, 16 k-points, 3 steps): 84 s on 32 vCPUs (Intel Xeon).", "VASP, BEEF-vdW single point with band energies (24 atoms, 45 k-points, bands at 51 k-points): 2.0 min on 32 vCPUs (Intel Xeon).", "Together these used 3.0 vCPU-hours."]}}